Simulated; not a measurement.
{"formula": "HgCr2S4", "space_group": "Fd-3m", "property": "the gap and the moments in HISS, a hybrid with two range separations", "method": {"name": "a middle-range hybrid, starting from the crystal as relaxed in r²SCAN", "program": "dft", "run_in": "HISS", "in_general": "HISS has exact exchange only at middle range (Lucero et al., 2012). Spin–orbit coupling and zero-point motion are left out. Allowing for those, in our tests it usually beat HSE06 in main-group semiconductors above 1.5 eV (tetrahedral ones mostly within 0.3), copper and silver halides, and wide-gap ionic crystals, though there it stays too narrow. Narrower gaps were too wide, and transition-metal oxides' by up to 3 eV. The DFT code gives the levels and the moments, and our own scripts find the band edges among them.", "caveats": ["The authors of HISS fitted its three parameters partly to the band gaps of a small set of solids, and this crystal may have been among them."]}, "notes": ["The DFT code calculated the crystal as relaxed in r²SCAN, with no atom moved and in its magnetic order, in HISS, which has exact exchange only at middle range, on PBE: at most 36%, where two electrons are 0.8 Å apart, and none where they meet or are far apart."], "structure": {"origin_choice": 2, "cell": {"a": 10.295}, "sites": [["Hg", "8a", 0.125, 0.125, 0.125], ["Cr", "16d", 0.5, 0.5, 0.5], ["S", "32e", 0.2658, 0.2658, 0.2658]], "relaxed_in": "r²SCAN", "starting_structure": "a calculated one from the Materials Project"}, "values": {"band_gap_by_HISS_in_eV": 1.47, "excess_of_the_least_direct_gap_over_the_band_gap_by_HISS_in_eV": 0.21}, "notes_on_the_results": {"notes": ["Band gap (HISS): 1.47 eV, from the top of the valence bands at Γ in the majority spin to the bottom of the conduction bands at Γ in the other. The least direct gap within one spin is 1.68 eV, at Γ. r²SCAN's own gap is 0.42 eV, from a point near k = (0.22, 0.22, 0) to Γ, and its least direct gap within one spin is 0.50 eV. Here k is in the reciprocal axes of the conventional cell.", "Moments in HISS: Cr 2.90 (2.80 before) μB, with a net moment of 6.00 μB per formula unit."]}, "run_times": {"this_calculation": ["HISS single point with band energies (14 atoms, 3×3×3 k-mesh, bands at 4 k-points, spin-polarised): 74 s on 16 vCPUs (AMD EPYC)."]}}